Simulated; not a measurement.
{"series": "A free film of polar orthorhombic (Pca2₁) Hf0.5Zr0.5O2 with (011) faces, 4 layers of cations thick, at its crystal's own lattice", "what_changes": "what cancels the polarisation's bound charge", "about": "These values are gathered from the members' own records, and the series may have further members that aren't given here. A pair of members is compared in the methods that have both. The methods disagree on it if two put it in opposite orders, each by more than any stated margin, and it's otherwise too close to tell if one is within that margin. Signs are counted likewise. A percentage is null where the mean size is within the margin. Agreement between methods doesn't show that they're right.", "quantities": [{"quantity": "the film's gap, in eV", "methods_and_checks": [{"for": ["nothing"], "about": "Single points, in VASP unless another code is named, on r²SCAN+rVV10 structures that the learned potential PET-MAD searched, at 0 K with static nuclei. One-shot HSE06 is HSE06's energy and levels on r²SCAN+rVV10's orbitals, without self-consistency. The crystals' ionisation energies in HSE06, one-shot or self-consistent, against 9 from photoemission on oxides and GaN: 7% off on average (our mark is 10%), and 3 are too large in size; the changes between them are 71% off (mark 50%), and 24 of 27 go the right way. This missed our marks. A search with twice the effort, from another seed, found a lower form, by over 0.02 J/m², in 0 of 40 bare films that keep their phase. The largest gain was 0.00 J/m², or 0% of their mean surface energy. The records give the forms so found, but a film with no such start may have missed as much. One-shot gaps are wider than self-consistent ones by 10% in TiO2, 32% in CeO2, and within 5% of them in our other compounds that had both."}, {"for": ["1 × (F⁻ added on the polarisation's positive face and O replaced by F on its negative one)"], "about": "Single points, in VASP unless another code is named, on r²SCAN+rVV10 structures that the learned potential PET-MAD searched, at 0 K with static nuclei. One-shot HSE06 is HSE06's energy and levels on r²SCAN+rVV10's orbitals, without self-consistency. The crystals' ionisation energies in HSE06, one-shot or self-consistent, against 9 from photoemission on oxides and GaN: 7% off on average (our mark is 10%), and 3 are too large in size; the changes between them are 71% off (mark 50%), and 24 of 27 go the right way. This missed our marks. A search with twice the effort, from another seed, found a lower form, by over 0.02 J/m², in 3 of 34 films with an ending or moved ions that keep their phase. The largest gain was 0.09 J/m², or 8% of their mean surface energy. The records give the forms so found, but a film with no such start may have missed as much. One-shot gaps are wider than self-consistent ones by 10% in TiO2, 32% in CeO2, and within 5% of them in our other compounds that had both."}, {"for": ["1 × (OH⁻ added on the polarisation's positive face and H⁺ added on its negative one)"], "about": "Single points, in VASP unless another code is named, on r²SCAN+rVV10 structures that the learned potential PET-MAD searched, at 0 K with static nuclei. One-shot HSE06 is HSE06's energy and levels on r²SCAN+rVV10's orbitals, without self-consistency. The crystals' ionisation energies in HSE06, one-shot or self-consistent, against 9 from photoemission on oxides and GaN: 7% off on average (our mark is 10%), and 3 are too large in size; the changes between them are 71% off (mark 50%), and 24 of 27 go the right way. This missed our marks. A search with twice the effort, from another seed, found a lower form, by over 0.02 J/m², in 3 of 34 films with an ending or moved ions that keep their phase. The largest gain was 0.09 J/m², or 8% of their mean surface energy. The records give the forms so found, but a film with no such start may have missed as much. With hydrogen on the faces, the levels depend on which of several nearly tied arrangements is lowest. In 33 of our first 94 watered films with several forms, those within 0.1 eV of each other differed by over 0.5 eV in the vacuum's step, and by up to 1.9 eV, or 30% of an ionisation energy. One-shot gaps are wider than self-consistent ones by 10% in TiO2, 32% in CeO2, and within 5% of them in our other compounds that had both."}], "members": [{"member": "nothing", "note": "A film that we count as having left this phase is 0.52 J/m² lower in r²SCAN+rVV10. Its faces have over 11 μC/cm² of uncancelled charge. Any faces with which it leaves its phase are passed over, so its faces needn't be those that it has at other thicknesses.", "r²SCAN+rVV10": 4.04, "one-shot HSE06": 5.12, "HSE06": 4.95}, {"member": "1 × (F⁻ added on the polarisation's positive face and O replaced by F on its negative one)", "note": "The bare film that its change counts from is only metastable, 0.52 J/m² over one that has left the phase, in r²SCAN+rVV10.", "r²SCAN+rVV10": 4.31, "one-shot HSE06": 5.52, "HSE06": 5.37}, {"member": "1 × (OH⁻ added on the polarisation's positive face and H⁺ added on its negative one)", "note": "The bare film that its change counts from is only metastable, 0.52 J/m² over one that has left the phase, in r²SCAN+rVV10.", "r²SCAN+rVV10": 4.17, "one-shot HSE06": 5.36, "HSE06": 5.2}], "agreement": {"margin": 0.05, "all methods": {"on_each_member's_sign": {"agree": 3, "disagree": 0}, "on_each_pair's_order": {"agree": 3, "disagree": 0}}, "one-shot HSE06 against r²SCAN+rVV10": {"on_each_member's_sign": {"agree": 3, "disagree": 0}, "on_each_pair's_order": {"agree": 3, "disagree": 0}, "mean_difference": 1.16, "mean_absolute_difference_as_percent_of_the_mean_size": 27.8, "mean_absolute_difference_in_changes_between_members_as_percent_of_their_mean_size": 48.1}, "HSE06 against r²SCAN+rVV10": {"on_each_member's_sign": {"agree": 3, "disagree": 0}, "on_each_pair's_order": {"agree": 3, "disagree": 0}, "mean_difference": 1.0, "mean_absolute_difference_as_percent_of_the_mean_size": 24.0, "mean_absolute_difference_in_changes_between_members_as_percent_of_their_mean_size": 55.6}}}, {"quantity": "the crystal's ionisation energy through the film's faces, as their mean, in eV", "methods_and_checks": [{"for": ["nothing"], "about": "Single points, in VASP unless another code is named, on r²SCAN+rVV10 structures that the learned potential PET-MAD searched, at 0 K with static nuclei. One-shot HSE06 is HSE06's energy and levels on r²SCAN+rVV10's orbitals, without self-consistency. The crystals' ionisation energies in HSE06, one-shot or self-consistent, against 9 from photoemission on oxides and GaN: 7% off on average (our mark is 10%), and 3 are too large in size; the changes between them are 71% off (mark 50%), and 24 of 27 go the right way. This missed our marks. A search with twice the effort, from another seed, found a lower form, by over 0.02 J/m², in 0 of 40 bare films that keep their phase. The largest gain was 0.00 J/m², or 0% of their mean surface energy. The records give the forms so found, but a film with no such start may have missed as much. One-shot gaps are wider than self-consistent ones by 10% in TiO2, 32% in CeO2, and within 5% of them in our other compounds that had both."}, {"for": ["1 × (F⁻ added on the polarisation's positive face and O replaced by F on its negative one)"], "about": "Single points, in VASP unless another code is named, on r²SCAN+rVV10 structures that the learned potential PET-MAD searched, at 0 K with static nuclei. One-shot HSE06 is HSE06's energy and levels on r²SCAN+rVV10's orbitals, without self-consistency. The crystals' ionisation energies in HSE06, one-shot or self-consistent, against 9 from photoemission on oxides and GaN: 7% off on average (our mark is 10%), and 3 are too large in size; the changes between them are 71% off (mark 50%), and 24 of 27 go the right way. This missed our marks. A search with twice the effort, from another seed, found a lower form, by over 0.02 J/m², in 3 of 34 films with an ending or moved ions that keep their phase. The largest gain was 0.09 J/m², or 8% of their mean surface energy. The records give the forms so found, but a film with no such start may have missed as much. One-shot gaps are wider than self-consistent ones by 10% in TiO2, 32% in CeO2, and within 5% of them in our other compounds that had both."}, {"for": ["1 × (OH⁻ added on the polarisation's positive face and H⁺ added on its negative one)"], "about": "Single points, in VASP unless another code is named, on r²SCAN+rVV10 structures that the learned potential PET-MAD searched, at 0 K with static nuclei. One-shot HSE06 is HSE06's energy and levels on r²SCAN+rVV10's orbitals, without self-consistency. The crystals' ionisation energies in HSE06, one-shot or self-consistent, against 9 from photoemission on oxides and GaN: 7% off on average (our mark is 10%), and 3 are too large in size; the changes between them are 71% off (mark 50%), and 24 of 27 go the right way. This missed our marks. A search with twice the effort, from another seed, found a lower form, by over 0.02 J/m², in 3 of 34 films with an ending or moved ions that keep their phase. The largest gain was 0.09 J/m², or 8% of their mean surface energy. The records give the forms so found, but a film with no such start may have missed as much. With hydrogen on the faces, the levels depend on which of several nearly tied arrangements is lowest. In 33 of our first 94 watered films with several forms, those within 0.1 eV of each other differed by over 0.5 eV in the vacuum's step, and by up to 1.9 eV, or 30% of an ionisation energy. One-shot gaps are wider than self-consistent ones by 10% in TiO2, 32% in CeO2, and within 5% of them in our other compounds that had both."}], "members": [{"member": "nothing", "note": "A film that we count as having left this phase is 0.52 J/m² lower in r²SCAN+rVV10. Its faces have over 11 μC/cm² of uncancelled charge. Any faces with which it leaves its phase are passed over, so its faces needn't be those that it has at other thicknesses."}, {"member": "1 × (F⁻ added on the polarisation's positive face and O replaced by F on its negative one)", "note": "The bare film that its change counts from is only metastable, 0.52 J/m² over one that has left the phase, in r²SCAN+rVV10.", "r²SCAN+rVV10": 7.62, "one-shot HSE06": 8.37, "HSE06": 8.38}, {"member": "1 × (OH⁻ added on the polarisation's positive face and H⁺ added on its negative one)", "note": "The bare film that its change counts from is only metastable, 0.52 J/m² over one that has left the phase, in r²SCAN+rVV10.", "r²SCAN+rVV10": 6.71, "one-shot HSE06": 7.47, "HSE06": 7.46}], "agreement": {"margin": 0.05, "all methods": {"on_each_member's_sign": {"agree": 2, "disagree": 0}, "on_each_pair's_order": {"agree": 1, "disagree": 0}}, "one-shot HSE06 against r²SCAN+rVV10": {"on_each_member's_sign": {"agree": 2, "disagree": 0}, "on_each_pair's_order": {"agree": 1, "disagree": 0}, "mean_difference": 0.755, "mean_absolute_difference_as_percent_of_the_mean_size": 10.5, "mean_absolute_difference_in_changes_between_members_as_percent_of_their_mean_size": 1.1}, "HSE06 against r²SCAN+rVV10": {"on_each_member's_sign": {"agree": 2, "disagree": 0}, "on_each_pair's_order": {"agree": 1, "disagree": 0}, "mean_difference": 0.755, "mean_absolute_difference_as_percent_of_the_mean_size": 10.5, "mean_absolute_difference_in_changes_between_members_as_percent_of_their_mean_size": 1.1}}}, {"quantity": "the mean surface stress, in N/m", "methods_and_checks": [{"for": ["nothing"], "about": "Single points, in VASP unless another code is named, on r²SCAN+rVV10 structures that the learned potential PET-MAD searched, at 0 K with static nuclei. One-shot HSE06 is HSE06's energy and levels on r²SCAN+rVV10's orbitals, without self-consistency. It hasn't been checked against measurements. A search with twice the effort, from another seed, found a lower form, by over 0.02 J/m², in 0 of 40 bare films that keep their phase. The largest gain was 0.00 J/m², or 0% of their mean surface energy. The records give the forms so found, but a film with no such start may have missed as much."}, {"for": ["1 × (F⁻ added on the polarisation's positive face and O replaced by F on its negative one)", "1 × (OH⁻ added on the polarisation's positive face and H⁺ added on its negative one)"], "about": "Single points, in VASP unless another code is named, on r²SCAN+rVV10 structures that the learned potential PET-MAD searched, at 0 K with static nuclei. One-shot HSE06 is HSE06's energy and levels on r²SCAN+rVV10's orbitals, without self-consistency. It hasn't been checked against measurements. A search with twice the effort, from another seed, found a lower form, by over 0.02 J/m², in 3 of 34 films with an ending or moved ions that keep their phase. The largest gain was 0.09 J/m², or 8% of their mean surface energy. The records give the forms so found, but a film with no such start may have missed as much."}], "members": [{"member": "nothing", "note": "A film that we count as having left this phase is 0.52 J/m² lower in r²SCAN+rVV10. Its faces have over 11 μC/cm² of uncancelled charge. Any faces with which it leaves its phase are passed over, so its faces needn't be those that it has at other thicknesses."}, {"member": "1 × (F⁻ added on the polarisation's positive face and O replaced by F on its negative one)", "note": "The bare film that its change counts from is only metastable, 0.52 J/m² over one that has left the phase, in r²SCAN+rVV10.", "r²SCAN+rVV10": 1.32}, {"member": "1 × (OH⁻ added on the polarisation's positive face and H⁺ added on its negative one)", "note": "The bare film that its change counts from is only metastable, 0.52 J/m² over one that has left the phase, in r²SCAN+rVV10.", "r²SCAN+rVV10": 1.32}]}, {"quantity": "the vacuum's level beside the polarisation's negative face, over that beside its positive one, in eV", "methods_and_checks": [{"for": ["nothing"], "about": "Single points, in VASP unless another code is named, on r²SCAN+rVV10 structures that the learned potential PET-MAD searched, at 0 K with static nuclei. One-shot HSE06 is HSE06's energy and levels on r²SCAN+rVV10's orbitals, without self-consistency. It hasn't been checked against measurements. A search with twice the effort, from another seed, found a lower form, by over 0.02 J/m², in 0 of 40 bare films that keep their phase. The largest gain was 0.00 J/m², or 0% of their mean surface energy. The records give the forms so found, but a film with no such start may have missed as much."}, {"for": ["1 × (F⁻ added on the polarisation's positive face and O replaced by F on its negative one)"], "about": "Single points, in VASP unless another code is named, on r²SCAN+rVV10 structures that the learned potential PET-MAD searched, at 0 K with static nuclei. One-shot HSE06 is HSE06's energy and levels on r²SCAN+rVV10's orbitals, without self-consistency. It hasn't been checked against measurements. A search with twice the effort, from another seed, found a lower form, by over 0.02 J/m², in 3 of 34 films with an ending or moved ions that keep their phase. The largest gain was 0.09 J/m², or 8% of their mean surface energy. The records give the forms so found, but a film with no such start may have missed as much."}, {"for": ["1 × (OH⁻ added on the polarisation's positive face and H⁺ added on its negative one)"], "about": "Single points, in VASP unless another code is named, on r²SCAN+rVV10 structures that the learned potential PET-MAD searched, at 0 K with static nuclei. One-shot HSE06 is HSE06's energy and levels on r²SCAN+rVV10's orbitals, without self-consistency. It hasn't been checked against measurements. A search with twice the effort, from another seed, found a lower form, by over 0.02 J/m², in 3 of 34 films with an ending or moved ions that keep their phase. The largest gain was 0.09 J/m², or 8% of their mean surface energy. The records give the forms so found, but a film with no such start may have missed as much. With hydrogen on the faces, the levels depend on which of several nearly tied arrangements is lowest. In 33 of our first 94 watered films with several forms, those within 0.1 eV of each other differed by over 0.5 eV in the vacuum's step, and by up to 1.9 eV, or 30% of an ionisation energy."}], "members": [{"member": "nothing", "note": "A film that we count as having left this phase is 0.52 J/m² lower in r²SCAN+rVV10. Its faces have over 11 μC/cm² of uncancelled charge. Any faces with which it leaves its phase are passed over, so its faces needn't be those that it has at other thicknesses.", "r²SCAN+rVV10": 0.5, "r²SCAN": 0.5, "PBEsol": 0.45, "LDA": 0.45}, {"member": "1 × (F⁻ added on the polarisation's positive face and O replaced by F on its negative one)", "note": "The bare film that its change counts from is only metastable, 0.52 J/m² over one that has left the phase, in r²SCAN+rVV10.", "r²SCAN+rVV10": -1.87, "r²SCAN": -1.88, "PBEsol": -1.75, "LDA": -1.74}, {"member": "1 × (OH⁻ added on the polarisation's positive face and H⁺ added on its negative one)", "note": "The bare film that its change counts from is only metastable, 0.52 J/m² over one that has left the phase, in r²SCAN+rVV10.", "r²SCAN+rVV10": -1.13, "r²SCAN": -1.14, "PBEsol": -1.01, "LDA": -0.97}], "agreement": {"margin": 0.05, "all methods": {"on_each_member's_sign": {"agree": 3, "disagree": 0}, "on_each_pair's_order": {"agree": 3, "disagree": 0}}, "r²SCAN against r²SCAN+rVV10": {"on_each_member's_sign": {"agree": 3, "disagree": 0}, "on_each_pair's_order": {"agree": 3, "disagree": 0}, "mean_difference": -0.00667, "mean_absolute_difference_as_percent_of_the_mean_size": 0.6, "mean_absolute_difference_in_changes_between_members_as_percent_of_their_mean_size": 0.4}, "PBEsol against r²SCAN+rVV10": {"on_each_member's_sign": {"agree": 3, "disagree": 0}, "on_each_pair's_order": {"agree": 3, "disagree": 0}, "mean_difference": 0.0633, "mean_absolute_difference_as_percent_of_the_mean_size": 8.3, "mean_absolute_difference_in_changes_between_members_as_percent_of_their_mean_size": 7.2}, "LDA against r²SCAN+rVV10": {"on_each_member's_sign": {"agree": 3, "disagree": 0}, "on_each_pair's_order": {"agree": 3, "disagree": 0}, "mean_difference": 0.08, "mean_absolute_difference_as_percent_of_the_mean_size": 9.7, "mean_absolute_difference_in_changes_between_members_as_percent_of_their_mean_size": 8.9}}}, {"quantity": "the polar shift in the film's middle, as a percentage of the crystal's", "methods_and_checks": [{"for": ["nothing"], "about": "Single points, in VASP unless another code is named, on r²SCAN+rVV10 structures that the learned potential PET-MAD searched, at 0 K with static nuclei. One-shot HSE06 is HSE06's energy and levels on r²SCAN+rVV10's orbitals, without self-consistency. It hasn't been checked against measurements. A search with twice the effort, from another seed, found a lower form, by over 0.02 J/m², in 0 of 40 bare films that keep their phase. The largest gain was 0.00 J/m², or 0% of their mean surface energy. The records give the forms so found, but a film with no such start may have missed as much."}, {"for": ["1 × (F⁻ added on the polarisation's positive face and O replaced by F on its negative one)"], "about": "Single points, in VASP unless another code is named, on r²SCAN+rVV10 structures that the learned potential PET-MAD searched, at 0 K with static nuclei. One-shot HSE06 is HSE06's energy and levels on r²SCAN+rVV10's orbitals, without self-consistency. It hasn't been checked against measurements. A search with twice the effort, from another seed, found a lower form, by over 0.02 J/m², in 3 of 34 films with an ending or moved ions that keep their phase. The largest gain was 0.09 J/m², or 8% of their mean surface energy. The records give the forms so found, but a film with no such start may have missed as much."}, {"for": ["1 × (OH⁻ added on the polarisation's positive face and H⁺ added on its negative one)"], "about": "Single points, in VASP unless another code is named, on r²SCAN+rVV10 structures that the learned potential PET-MAD searched, at 0 K with static nuclei. One-shot HSE06 is HSE06's energy and levels on r²SCAN+rVV10's orbitals, without self-consistency. It hasn't been checked against measurements. A search with twice the effort, from another seed, found a lower form, by over 0.02 J/m², in 3 of 34 films with an ending or moved ions that keep their phase. The largest gain was 0.09 J/m², or 8% of their mean surface energy. The records give the forms so found, but a film with no such start may have missed as much. With hydrogen on the faces, the levels depend on which of several nearly tied arrangements is lowest. In 33 of our first 94 watered films with several forms, those within 0.1 eV of each other differed by over 0.5 eV in the vacuum's step, and by up to 1.9 eV, or 30% of an ionisation energy."}], "members": [{"member": "nothing", "note": "A film that we count as having left this phase is 0.52 J/m² lower in r²SCAN+rVV10. Its faces have over 11 μC/cm² of uncancelled charge. Any faces with which it leaves its phase are passed over, so its faces needn't be those that it has at other thicknesses.", "r²SCAN+rVV10": 47.0}, {"member": "1 × (F⁻ added on the polarisation's positive face and O replaced by F on its negative one)", "note": "The bare film that its change counts from is only metastable, 0.52 J/m² over one that has left the phase, in r²SCAN+rVV10.", "r²SCAN+rVV10": 110.0}, {"member": "1 × (OH⁻ added on the polarisation's positive face and H⁺ added on its negative one)", "note": "The bare film that its change counts from is only metastable, 0.52 J/m² over one that has left the phase, in r²SCAN+rVV10.", "r²SCAN+rVV10": 113.0}]}]}